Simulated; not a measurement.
{"what": "Modifying a surface, as before an etch: N replaced by 2 O, on bare HfN(100)", "coverage": "8 exchanges in the cell, which is 9.8 per nm², or 1 for each (1×1) cell of the unreconstructed face", "series": "The coverage changes, through 1, 2, 4, 6 and 8 in the cell.", "method": "Plane-wave PAW DFT in our DFT code, with a smooth cutoff centred on 570 eV, a shifted 4×4 mesh, a dipole correction, and Gaussian smearing of 0.2 eV, extrapolated to zero. Slabs and gases were relaxed in r²SCAN+rVV10. RPBE and rev-vdW-DF2 are single points on the r²SCAN+rVV10 structures and lattice, and of those only rev-vdW-DF2 has dispersion. The cell keeps the untreated lattice, so a modified layer can be strained. Energies have no zero-point, thermal or spin–orbit terms, and none is a barrier. Each slab's energy had a search for lower electronic states, spin-polarised ones included. Each gas is the lowest of a few shapes, in each functional's own lowest spin, which needn't be the measured ground state.", "starting_surface": "Hf₃₂N₃₂, over 81.5 Å². The slab was cut from the bulk crystal, with 4 atomic layers. The lowest 2 are held at the bulk's places.", "search": "Basin hopping with short anneals, on the learned potentials PET-MAD-XS and PET-MAD-S (1.6), which have no spin, tried 25,741 structures, with the added atoms on the surface, in its bonds and beneath it. From the lowest, 200 more were tried on another learned potential. The lowest structures on like materials were also tried here, first on a learned potential. The surface's own atoms could move, but none was added or lost beyond the exchange, which fixes only the net composition. A structure didn't count if a molecule had come off, if two like added atoms had bonded, if one lay among the held atoms, or if it stood over 6 Å above the starting top. DFT calculated 17 of them and relaxed 4, with PET-MAD-S choosing the optimiser's steps. DFT ranked them without spin, apart from the few that had a search for lower states, and then tried 16 of the others again with spin. The lowest in this cell needn't be the real surface's form, nor one that it can reach.", "known_errors": "This surface's values haven't been checked against measurements. On elemental metals, r²SCAN+rVV10 overbound 14 measured adatoms by a mean 12% of their bonds (0.41 eV), and RPBE erred by 5%. Against nine measured enthalpies of reactions among main-group gases, the bare electronic energies were off by a mean 2% (0.16 eV) in r²SCAN+rVV10, 8% in RPBE, 5% in rev-vdW-DF2 and 2% in HSE06. Against four of tungsten's fluorides, which also lack spin–orbit coupling, r²SCAN+rVV10 overbound by a mean 7% (0.9 eV). Removal energies haven't been checked against measurements, and aren't etch rates. They can jump by several eV between coverages, with how well the hole heals. Of about 1,600 whose remaining atoms another calculation also reached, a fifth were over 10% lower with the rest in its lowest known form. RPBE's removal energies can be far below the others'. In one test each on Si, TiN and HfO₂, relaxing the slabs in RPBE at its own volume raised them by 1, 5 and 19% (up to 0.65 eV), which closed under a fifth of that difference. A second search, twice as hard and from another seed, ended over 0.05 eV a cell above or below the first in 3 of 78 plain overlayers, and in 33 of 76 rebuilt layers. Those 33 differed by a median 3% of the mean reaction energy (0.04 eV), and four by over 10%. On the same structures and one k-point, VASP differed from our DFT code by a mean 0.7% in both 173 reaction energies (0.01 eV) and 100 removal energies (0.03 eV). Lower structures can still have been missed. A rebuilt layer's shift of levels depends on the structure that its search ended in, which all the methods share. In 76 such layers a second search moved it by a mean 22% (0.24 eV) in r²SCAN+rVV10, and by up to 2 eV, with a change of sign. It moved 78 plain overlayers' shifts by a mean 4%, and seven of those by 0.05 to 0.5 eV.", "doubts": ["Some of these results are doubtful; see the notes after them."], "lowest_structure_in_r²SCAN+rVV10": "Back bonds broken in the cell, besides those of the atoms that were exchanged: 5. Added atoms that lie beneath a neighbour: 6. Atoms other than H, N, O, S and halogens that lie over 1.2 Å from the starting places that they best match: 5 Hf (up to 2.9 Å; 3 lifted by over 1.5 Å, and at most 2.0).", "reaction_energies_eV (negative is downhill)": [{"reaction": "N(surface) + 2 H₂O(g) → 2 O(surface) + NH₃(g) + 1/2 H₂(g)", "mean_from_the_starting_surface": {"r²SCAN+rVV10": -3.31, "RPBE": -2.76, "rev-vdW-DF2": -2.96}, "methods_on_its_sign": "they agree", "mean_from_6_to_8_in_the_cell": {"r²SCAN+rVV10": -3.35, "RPBE": -2.95, "rev-vdW-DF2": -2.99}}, {"reaction": "N(surface) + O₂(g) → 2 O(surface) + 1/2 N₂(g)", "mean_from_the_starting_surface": {"r²SCAN+rVV10": -7.29, "RPBE": -6.68, "rev-vdW-DF2": -6.96}, "methods_on_its_sign": "they agree"}], "taking_off_an_atom": {"about": "The energy to take one atom of the surface into the gas, alone or with ligands from within 5 Å. PET-MAD-S ranked up to 12 unlike atoms that have enough within that reach, mostly with only their own and the nearest others, and DFT relaxed what the easiest of those left behind. That had no further search, so each value is an upper bound on its reaction's energy in this cell. A lone atom was taken from a modified site. Bonds and moves are net changes, since a like atom can drop into the hole. Only these products were tried.", "from_this_surface": [{"leaves_as": "Hf(g)", "its_unpaired_electrons_in_r²SCAN+rVV10": 2, "energy_eV": {"r²SCAN+rVV10": 7.81, "RPBE": 6.44, "rev-vdW-DF2": 7.82}, "methods_on_the_sign": "they agree", "bonds_cut": {"Hf–O": 5}, "net_bonds_gained_by_the_rest": {"Hf–O": 1, "Hf–N": -1}, "atoms_tried": 8, "largest_move_of_the_rest_Å": 1.51, "doubts": ["Some of these results are doubtful; see the notes after them."], "notes_on_the_results": {"doubts": ["It's magnetic in r²SCAN+rVV10 (1.4 μB over all atoms) but hardly or not at all in RPBE, so that may be r²SCAN's known excess of magnetism."]}}, {"leaves_as": "HfO₂(g)", "its_unpaired_electrons_in_r²SCAN+rVV10": 0, "energy_eV": {"r²SCAN+rVV10": 10.15, "RPBE": 8.05, "rev-vdW-DF2": 9.45}, "methods_on_the_sign": "they agree", "bonds_cut": {"Hf–O": 5}, "net_bonds_gained_by_the_rest": {"Hf–O": 2}, "its_ligands": "It had 2 of its 2 ligands already.", "atoms_tried": 8, "largest_move_of_the_rest_Å": 1.36}, {"leaves_as": "NO(g)", "its_unpaired_electrons_in_r²SCAN+rVV10": 1, "energy_eV": {"r²SCAN+rVV10": 11.98, "RPBE": 10.11, "rev-vdW-DF2": 11.35}, "methods_on_the_sign": "they agree", "bonds_cut": {"Hf–N": 5, "Hf–O": 3}, "its_ligands": "It had none of its 1 ligand, and took 1 from other atoms.", "atoms_tried": 2, "largest_move_of_the_rest_Å": 0.21, "doubts": ["Some of these results are doubtful; see the notes after them."], "notes_on_the_results": {"doubts": ["It's magnetic in r²SCAN+rVV10 (1.1 μB over all atoms) but hardly or not at all in RPBE, so that may be r²SCAN's known excess of magnetism."]}}], "from_the_starting_surface": [{"leaves_as": "Hf(g)", "its_unpaired_electrons_in_r²SCAN+rVV10": 2, "energy_eV": {"r²SCAN+rVV10": 8.68, "RPBE": 7.59, "rev-vdW-DF2": 8.72}, "methods_on_the_sign": "they agree", "bonds_cut": {"Hf–N": 5}, "atoms_tried": 1, "largest_move_of_the_rest_Å": 0.16}]}, "the_modified_layer": {"about": "All in r²SCAN+rVV10, as means over each group. For the surface's own atoms, two numbers are the values before and after the modification. Bonds are judged by distance. A back bond joins two of the starting surface's atoms, other than H and terminal groups, and counts as broken once it's 25% longer or another atom has gone into it. ICOHP (more negative for a stronger covalent bond, and not a bond energy) and the bond order ICOBI come from our DFT code's own, still provisional projection, and compare only between bonds of the same elements. Bader's charges are left out where their basins are in doubt. Löwdin's depend on the projection, and show only trends.", "added_atoms": [{"atoms": "5 O, bonded to 2 Hf", "height_over_those_Å": 0.66, "Bader_charge_e": -1.3, "Löwdin_charge_e": -0.69, "O–Hf": {"length_Å": 1.971, "range_Å": [1.91, 2.05], "ICOHP_eV": -6.99, "ICOBI": 0.92}}, {"atoms": "4 O, bonded to 3 Hf", "height_over_those_Å": 0.64, "Bader_charge_e": -1.36, "Löwdin_charge_e": -0.71, "O–Hf": {"length_Å": 2.11, "range_Å": [1.99, 2.26], "ICOHP_eV": -4.87, "ICOBI": 0.59}}, {"atoms": "4 O, bonded to 3 Hf, with at least one of those over 0.6 Å above it", "height_over_those_Å": 0.23, "Bader_charge_e": -1.36, "Löwdin_charge_e": -0.68, "O–Hf": {"length_Å": 2.088, "range_Å": [1.95, 2.3], "ICOHP_eV": -5.15, "ICOBI": 0.62}}, {"atoms": "2 O, bonded to 4 Hf, with at least one of those over 0.6 Å above it", "height_over_those_Å": 0.01, "Bader_charge_e": -1.38, "Löwdin_charge_e": -0.67, "O–Hf": {"length_Å": 2.194, "range_Å": [1.99, 2.3], "ICOHP_eV": -3.88, "ICOBI": 0.47}}, {"atoms": "1 O, bonded to 5 Hf", "height_over_those_Å": 0.48, "Bader_charge_e": -1.49, "Löwdin_charge_e": -0.72, "O–Hf": {"length_Å": 2.321, "range_Å": [2.26, 2.34], "ICOHP_eV": -2.84, "ICOBI": 0.33}}], "lowest_and_highest_added_atom_over_the_starting_top_Å": [-2.32, 2.14], "mean_distance_to_the_nearest_like_added_atom_Å": {"O": 2.78}, "the_surface's_atoms": [{"atoms": "4 Hf, bonded to 1 O of the added atoms", "rise_Å": -0.03, "Bader_charge_e": [1.96, 2.07], "change_of_Löwdin_charge_e": 0.11, "back_bonds_an_atom": {"before": 6.0, "kept": 5.0, "lost_in_the_exchange": 1.0}, "kept_back_bonds": {"to": "N", "length_Å": [2.257, 2.257], "ICOHP_eV": [-3.55, -3.72], "ICOBI": [0.439, 0.484]}}, {"atoms": "4 Hf, bonded to 2 O of the added atoms", "rise_Å": -0.03, "Bader_charge_e": [1.95, 2.14], "change_of_Löwdin_charge_e": 0.19, "back_bonds_an_atom": {"before": 6.0, "kept": 4.0, "lost_in_the_exchange": 2.0}, "kept_back_bonds": {"to": "N", "length_Å": [2.257, 2.227], "ICOHP_eV": [-3.52, -4.06], "ICOBI": [0.435, 0.546]}}, {"atoms": "1 Hf, bonded to 3 O of the added atoms", "rise_Å": 1.08, "Bader_charge_e": [2.04, 2.56], "change_of_Löwdin_charge_e": 0.57, "back_bonds_an_atom": {"before": 5.0, "kept": 1.0, "broken": 1.0, "lost_in_the_exchange": 3.0}, "kept_back_bonds": {"to": "N", "length_Å": [2.263, 2.034], "ICOHP_eV": [-3.99, -6.27], "ICOBI": [0.563, 0.866]}}, {"atoms": "3 Hf, bonded to 4 O of the added atoms", "rise_Å": 0.46, "Bader_charge_e": [2.04, 2.53], "change_of_Löwdin_charge_e": 0.47, "back_bonds_an_atom": {"before": 5.0, "kept": 1.3, "lost_in_the_exchange": 3.7}, "kept_back_bonds": {"to": "N", "length_Å": [2.202, 2.113], "ICOHP_eV": [-4.22, -5.26], "ICOBI": [0.618, 0.704]}}, {"atoms": "1 Hf, bonded to 5 O of the added atoms", "rise_Å": 0.19, "Bader_charge_e": [2.04, 2.6], "change_of_Löwdin_charge_e": 0.5, "back_bonds_an_atom": {"before": 5.0, "kept": 1.0, "lost_in_the_exchange": 4.0}, "kept_back_bonds": {"to": "N", "length_Å": [2.141, 2.222], "ICOHP_eV": [-4.45, -4.01], "ICOBI": [0.673, 0.53]}}, {"atoms": "3 lifted Hf, bonded to 5 O of the added atoms", "rise_Å": 1.91, "Bader_charge_e": [2.04, 2.63], "change_of_Löwdin_charge_e": 0.62, "back_bonds_an_atom": {"before": 5.0, "kept": 0.0, "broken": 1.3, "lost_in_the_exchange": 3.7}}], "broken_back_bonds_in_the_cell": 5, "the_cell's_net_and_summed_absolute_moments_μB": {"after": [0.97, 0.9], "note": "0.9 of that last sum lies on the held atoms at the slab's back, and not in the modified layer."}}, "levels_eV": {"work_function_before_and_after": {"r²SCAN+rVV10": [2.45, 2.69], "RPBE": [2.22, 2.62], "rev-vdW-DF2": [2.84, 3.1]}, "its_change": {"r²SCAN+rVV10": 0.24, "RPBE": 0.4, "rev-vdW-DF2": 0.26}}, "other_structures": {"others_that_r²SCAN+rVV10_relaxed_to_within_0.01_to_0.2_eV_a_cell": 0, "some_with_other_sites_or_bonds (which needn't be the next lowest)": [{"r²SCAN+rVV10_energy_above_this_one_eV_a_cell": 0.27, "added_atoms": "7 O bonded to 3 Hf; 6 O bonded to 4 Hf, with at least one of those over 0.6 Å above it; 3 O bonded to 2 Hf. Broken bonds of the surface's own: 4."}]}, "structure": {"about": "Relaxed in r²SCAN+rVV10, in Cartesian Å, and without its 16 deepest atoms.", "cell": [[9.03, 0.0, 0.0], [0.0, 9.03, 0.0], [0.0, 0.0, 26.0]], "added": ["O 0.02 4.35 10.98", "O 0.18 0.46 10.95", "O 2.16 6.79 10.84", "O 6.31 6.89 10.77", "O 4.27 8.95 10.76", "O 4.00 4.90 10.76", "O 6.79 2.12 10.75", "O 1.94 2.66 10.68", "O 8.93 6.97 8.75", "O 4.62 6.66 8.71", "O 6.61 4.73 8.65", "O 2.36 4.38 8.65", "O 0.14 2.27 8.64", "O 6.67 8.84 8.64", "O 2.16 0.08 8.64", "O 9.03 0.00 6.52"], "others": ["Hf 4.37 6.98 10.66", "Hf 1.90 4.69 10.57", "Hf 8.73 2.40 10.55", "Hf 1.03 8.14 9.90", "Hf 5.55 1.02 9.77", "Hf 6.92 6.76 8.88", "Hf 4.64 4.39 8.81", "Hf 2.31 2.12 8.73", "N 4.40 2.33 8.73", "N 4.51 4.51 6.67", "N 6.80 6.79 6.66", "N 2.24 2.23 6.61", "N 2.26 6.77 6.57", "N 6.79 2.25 6.56", "N 0.01 4.53 6.55", "N 4.51 9.01 6.54", "Hf 8.97 2.34 6.51", "Hf 6.69 0.03 6.49", "Hf 6.82 4.49 6.48", "Hf 4.48 6.80 6.48", "Hf 0.05 6.70 6.47", "Hf 4.57 2.22 6.47", "Hf 2.22 4.56 6.46", "Hf 2.34 8.96 6.45", "Hf 4.51 4.51 4.26", "Hf 6.77 6.77 4.26", "Hf 4.51 0.00 4.26", "Hf 6.77 2.26 4.26", "Hf 0.00 4.51 4.26", "Hf 2.26 6.77 4.26", "Hf 0.00 0.00 4.26", "Hf 2.26 2.26 4.26", "N 6.77 4.51 4.26", "N 0.00 6.77 4.26", "N 6.77 0.00 4.26", "N 0.00 2.26 4.26", "N 2.26 4.51 4.26", "N 4.51 6.77 4.26", "N 2.26 0.00 4.26", "N 4.51 2.26 4.26"]}, "notes_on_the_results": {"doubts": ["It's magnetic in r²SCAN+rVV10 (0.9 μB over all atoms) but hardly or not at all in RPBE, so that may be r²SCAN's known excess of magnetism.", "An added atom is bonded to a held one, so the slab is thin for this layer."]}, "run_times": ["r²SCAN+rVV10 relaxation of the starting surface in our DFT code, with other functionals' single points (64 atoms): 7,246 s on 16 vCPUs (Intel Xeon).", "r²SCAN+rVV10 relaxations of a gas in our DFT code, with other functionals' single points, 8 runs (1 to 4 atoms): 29 to 1,340 s each on 8 vCPUs (AMD EPYC, AMD EPYC 9755, Intel Xeon).", "relaxations with the treatment undone, on the learned potential PET-MAD-S (1.6): 55 s on 32 vCPUs (AMD EPYC 9755).", "r²SCAN+rVV10 relaxations of the surfaces that products leave behind, in our DFT code, with other functionals' single points, 2 runs (63 to 70 atoms): 1,274 to 6,807 s each on 32 vCPUs (AMD EPYC).", "basin hopping on the learned potentials PET-MAD-XS and PET-MAD-S (1.6), 2 runs (72 atoms): 1,832 to 1,988 s each on 16 vCPUs (AMD EPYC).", "random changes to structures, with no calculation: 6 s on 4 vCPUs (Intel Xeon).", "relaxations with a learned potential, and not DFT, 2 runs (72 atoms): 1 to 17 s each on one shared H100.", "r²SCAN+rVV10 relaxations of a coverage's candidates in our DFT code, with other functionals' single points, 2 runs (72 atoms): 3,438 to 11,871 s each on 32 vCPUs (AMD EPYC, AMD EPYC 9755)."]}